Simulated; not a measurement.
{"formula": "NbMnFeSn", "space_group": "F-43m", "property": "relaxed structure and formation energy", "method": {"name": "r²SCAN", "program": "our DFT code", "known_error": "On magnetic metals in our tests, it missed measured formation enthalpies by 0.08 eV per atom and volumes by 2% on average. Its competing phases and elements may have used any of our builds. Put on one zero, their energies agreed within 0.13 meV per atom in nine of ten, but about one magnetic run in fifty ended in another state."}, "notes": ["A learned potential took the relaxation's first steps, and DFT finished it. No distortion of lower symmetry was looked for, except any that an order of spins or orbitals brings, so the crystal may be unstable against one.", "The values with spin–orbit coupling rest on a further run, with no atom moved and the spins started along c. All the others leave it out.", "The hull is built from a list of measured and predicted phases of these elements, in the same method. Most of those were relaxed by a learned potential and then loosely by DFT, which in a few left the potential's cell as it was.", "In our tests the cohesive energies of 22 transition metals missed by 0.4 eV per atom on average, and a compound carries its elements' errors in proportion.", "The states at the Fermi level are averaged over about 0.1 eV.", "Our list of phases has no other structure of this formula, so none was compared.", "r²SCAN puts the magnetic metals Cr, Fe and Co too low in energy beside many of their compounds, so one that has been made can seem unstable, most of all where that element is among its competing phases. In our tests, the formation energies of CoSb, Co₂P, Zr₂Co, HfCo₂, FeGe, FeSi and Cr₃Si lay about 0.1 to 0.2 eV per atom above measured ones, but those of Pt's alloys with Cr or Fe (CrPt₃, FePt, FePt₃ and Fe₃Pt) lay about as far below. r²SCAN puts grey tin, the reference for Sn, about 0.1 eV per atom too far below white tin, the metal (against the real difference in Mehl et al., arXiv:2010.07168). So a metal's formation energy can be about 0.1 eV too high for each Sn atom, as our fit to measured intermetallics also finds, with a wide scatter. That changes its energy above the hull only where elemental Sn is a competing phase.", "r²SCAN can give a metal moments that are too large, or that the real one lacks, and can choose the wrong order."], "caution": "Some of these results are doubtful; see the notes after them.", "structure": {"cell": {"a": 6.283}, "sites": [["Nb", "4a", 0, 0, 0], ["Mn", "4c", 0.25, 0.25, 0.25], ["Fe", "4d", 0.75, 0.75, 0.75], ["Sn", "4b", 0.5, 0.5, 0.5]], "relaxed_in": "r²SCAN", "before_relaxation": {"source": "a calculated one from the Alexandria database", "space_group": "F-43m", "cell": {"a": 6.152}, "sites": [["Nb", "4a", 0, 0, 0], ["Mn", "4c", 0.25, 0.25, 0.25], ["Fe", "4d", 0.75, 0.75, 0.75], ["Sn", "4b", 0.5, 0.5, 0.5]]}}, "values": {"formation_energy_eV_per_atom": -0.003, "energy_above_hull_meV_per_atom": 110, "cohesive_energy_eV_per_atom": 4.4, "band_gap_eV": 0.0, "states_at_fermi_level_per_eV_per_atom": 0.38, "unenhanced_sommerfeld_coefficient_mJ_per_K2_per_mol_of_atoms": 0.89, "density_g_per_cm3": 8.64, "volume_Å3_per_atom": 15.5, "magnetic_order": "antiferromagnetic", "kind_of_order_is_decided_in_this_method": true, "net_moment_μB_per_formula_unit": 0.0, "formation_energy_with_spin_orbit_eV_per_atom": -0.003, "band_gap_with_spin_orbit_eV": 0.0, "states_at_fermi_level_with_spin_orbit_per_eV_per_atom": 0.38, "dimensions_of_bonding": 3, "is_polar": false, "nearest_neighbours_Å": {"Fe–Sn": 2.72, "Mn–Sn": 2.72, "Nb–Mn": 2.72}, "neighbours": {"Nb": "4 Mn at 2.72 Å, 4 Fe at 2.72 Å and 6 Sn at 3.14 Å", "Mn": "4 Nb at 2.72 Å, 4 Sn at 2.72 Å and 6 Fe at 3.14 Å", "Fe": "4 Sn at 2.72 Å, 4 Nb at 2.72 Å and 6 Mn at 3.14 Å", "Sn": "4 Mn at 2.72 Å, 4 Fe at 2.72 Å and 6 Nb at 3.14 Å"}, "lowest_mixture_of_other_formulas": [{"formula": "NbMnFe4", "space_group": "F-43m", "share_of_atoms": 0.375, "formation_energy_eV_per_atom": -0.086, "structure_is_from": "Alexandria"}, {"formula": "Nb6Sn5", "space_group": "Immm", "share_of_atoms": 0.295, "formation_energy_eV_per_atom": -0.183, "structure_is_from": "the Materials Project"}, {"formula": "Mn3Sn2", "space_group": "Pnma", "share_of_atoms": 0.223, "formation_energy_eV_per_atom": -0.062, "structure_is_from": "the Materials Project"}, {"formula": "Mn2NbSn", "space_group": "Cmcm", "share_of_atoms": 0.107, "formation_energy_eV_per_atom": -0.125, "structure_is_from": "our own calculations"}], "energy_above_that_mixture_meV_per_atom": 110}, "repeats": [{"of": "relaxation and ground state", "report": ["VASP relaxed NbMnFeSn again in r²SCAN, from our DFT code's structure but with its own starting spins, with VASP's own PAW files and energies of the elements. Our DFT code's values are in brackets.", "It has space group F-43m, with a = 6.285 Å (6.283 Å).", "Formation energy: 0.001 eV per atom (−0.003).", "Volume: 15.52 Å³ per atom (15.50).", "Gap: 0.00 eV (0.00).", "Net moment: 0.00 μB per formula unit (0.00).", "Largest site moment: 2.95 μB (2.94).", "Magnetism: antiferromagnetic, with no net moment. Spins are opposed in 1/3 of the Fe–Mn pairs at 3.14 Å and in 2/3 of the Fe–Fe pairs at 4.44 Å. The spins form alternating (100) layers, 3.1 Å apart. The moments within atomic spheres, whose radii are about 0.4 of each atom's shortest bond and so grow with it, are Mn ±2.95, Fe ±2.44 μB.", "This is the lowest state found from 12 collinear starts. On the structure relaxed from parallel spins, rougher runs with fewer k-points give the states these energies in meV per Mn or Fe atom, by the share of pairs that are opposed: this order (1/3 of Fe–Mn at 3.17 Å and 2/3 of Mn–Mn at 4.48 Å), −2.1; parallel on Mn and Fe with Nb opposed, 0; 1/6 of Fe–Mn at 3.17 Å and 1/3 of Mn–Mn at 4.48 Å, +5.8; Fe opposed to Mn (all of Fe–Mn at 3.17 Å and none of Mn–Mn at 4.48 Å) (1.8 μB on Fe), +294. With each relaxed and with the full k-points, this state lies 12.3 meV per Mn or Fe atom below the state whose large Mn and Fe spins are parallel. The list leaves out further states, from +32 up.", "This order strains the crystal by up to 0.6%, which is averaged out in the structure above."], "run_times": {"this_calculation": ["The learned potential PET-OMat, finite-difference Hessian to precondition DFT's relaxation, 4 runs: from 8 s (4 atoms) to 12 s (16 atoms) on 4 vCPUs (AMD EPYC), summing to 40 s."]}}], "notes_on_the_results": {"notes": ["The formation energy is relative to bcc Nb, antiferromagnetic δ-Mn (lower in r²SCAN than its usual form), ferromagnetic bcc Fe and grey Sn.", "In its magnetic order, a distortion strains the crystal by up to 0.8%, which is averaged out in the structure that is given."]}, "run_times": {"relaxation_and_ground_state": ["The learned potential PET-OMat, first guess at the structure, which DFT may not use (4 atoms): 7 s on 4 vCPUs (AMD EPYC).", "Our DFT code, r²SCAN single point, 2 runs (4 atoms, spin-polarised): 5 s (6×6×6 k-mesh) and 16 s (9×9×9 k-mesh, light settings) on 4 vCPUs (AMD EPYC).", "Our DFT code, r²SCAN relaxation (4 atoms, 9×9×9 k-mesh, spin-polarised, 5 steps): 14 s on 4 vCPUs (AMD EPYC).", "Our DFT code, r²SCAN relaxation, 4 runs (spin-polarised): from 12 s (4 atoms, 15×15×15 k-mesh, 3 steps) to 32 s (16 atoms, 144 k-points, 7 steps) on 16 vCPUs (AMD EPYC), summing to 75 s.", "Our DFT code, r²SCAN single point, 11 runs (spin-polarised, light settings): from 6 s (4 atoms, 9×9×9 k-mesh) to 42 s (16 atoms, 256 k-points) on 4 vCPUs (AMD EPYC), summing to 4.0 min.", "Our DFT code, r²SCAN single point, 3 runs (spin-polarised): from 21 s to 31 s (both of those: 16 atoms, 256 k-points, light settings) on 16 vCPUs (AMD EPYC), summing to 78 s.", "Our DFT code, r²SCAN single point with band energies (8 atoms, 1,728 k-points, bands at 186 k-points, spin-polarised): 53 s on 16 vCPUs (AMD EPYC).", "Our DFT code, r²SCAN single point with density of states (8 atoms, 245 k-points, 1,960-point k-mesh for the density of states, spin-polarised): 18 s on 16 vCPUs (AMD EPYC).", "Our DFT code, r²SCAN+SOC single point with density of states (8 atoms, 245 k-points, 1,960-point k-mesh for the density of states): 30 s on 16 vCPUs (AMD EPYC).", "Together these used 87 vCPU-minutes."]}}